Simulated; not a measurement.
{"formula": "Be2Te7Cl6", "space_group": "Pnnm", "property": "point defect", "of": {"defect": "Cl vacancy", "site": ["Cl", "8h", 0.143, 0.1508, 0.1453]}, "method": {"name": "DD-RSH-CAM supercell at one k-point, with the atoms held where r²SCAN+rVV10 left them after a search in PBEsol, and corrected for its size", "program": "VASP 6.6.1, with our DFT code for the band gap and the permittivities, and pydefect 0.10.1 for the correction", "known_error": "Seven anion vacancies' levels were 0.2 eV from measured ones on average."}, "notes": ["Charges from +3 to −1 were calculated, in a supercell of 60 atoms whose images lie 10.9 Å apart. There, at one mean-value k-point, away from Γ, VASP relaxed ten defect structures with PBEsol, and then, with r²SCAN+rVV10, the best at each charge that the defect held. A relaxation stops, often at its first step in the second functional, once it is predicted to gain under 4 meV more in the first or 8 meV in the second, and that gain is counted. One that runs out of steps may have up to 50 meV left. The size correction (after Kumagai and Oba) uses a static permittivity taken as 10.2 to 19.2 by axis. In our DFT code's perturbation theory with r²SCAN a polar vibration is too near zero in frequency to fix the permittivity, and that vibration is taken as real and very soft. Of two sites it is on the one that is lowest at a charge of +1, by 0.22 eV in PBEsol. Its other charges were started only there, and on another site its levels may differ.", "VASP then ran DD-RSH-CAM on four of the defect's structures and on the perfect cell, with the atoms held. Those are the states that were stable in r²SCAN or might become so, and the hybrid hasn't tested any other charge. The valence-band top is the perfect cell's highest level, moved by r²SCAN's step from its k-point to the true top, and the gap of 2.1 eV is DD-RSH-CAM's by our DFT code. These values leave out spin–orbit coupling, which narrows the ground state's gap by 0.16 eV. DD-RSH-CAM's share of exact exchange falls from 100% at short range to 14% at long range, which is the inverse of the crystal's electronic permittivity, and is half way between at 0.4 Å.", "Only the nearest neighbours are listed, so longer bonds may be left out.", "The remaining notes are on the crystal's structure and ground state.", "The gap in r²SCAN+rVV10 is typically 20 to 30% too narrow, by our tests.", "With spin–orbit coupling a gap in r²SCAN+rVV10 is usually too narrow, so it needn't be nearer the real one than the gap without."], "caution": "The crystal's structure or ground state is in some doubt; see the notes after the results.", "values": {"host_band_gap_eV": 2.08, "stable_charges": [1, -1], "transition_levels": [{"charges": "+1/-1", "above_valence_band_eV": 1.17, "below_conduction_band_eV": 0.91}]}, "structure": {"cell": {"a": 5.427, "b": 9.772, "c": 16.58}, "sites": [["Be", "4e", 0, 0, 0.0803], ["Te", "2c", 0, 0.5, 0], ["Te", "4f", 0, 0.5, 0.2408], ["Te", "8h", 0.1689, 0.1105, 0.3699], ["Cl", "4g", 0.2437, 0.9136, 0], ["Cl", "8h", 0.143, 0.1508, 0.1453]], "relaxed_in": "r²SCAN+rVV10", "starting_structure": "a measured one from the Crystallography Open Database"}, "ground_state": {"method": "r²SCAN+rVV10", "program": "our DFT code", "energy_above_hull_meV_per_atom": 0, "magnetic_order": "none"}, "notes_on_the_results": {"notes": ["As the Fermi level rises through the gap, the defect's charge goes from +1 to −1. (+1/−1) lies 1.17 eV above the valence-band top and 0.91 eV below the conduction-band bottom. It takes more than one electron at once (negative U), and there the charge 0 lies 0.29 eV higher.", "Counting from the valence-band top, the study from r²SCAN+rVV10's energies, in HSE06's gap of 1.8 eV, has (+1/−1) at 0.96 eV. That puts (+1/−1) 0.83 eV below HSE06's conduction-band bottom.", "At a charge of +1, its nearest Be (at first 1.98 Å away) moves about 0.65 Å outwards. At a charge of −1, one Te atom nearby moves 1.1 Å towards the site, and then has 1 Be at 2.50 Å and 1 Te at 2.69 Å.", "The remaining notes are on the crystal's structure and ground state.", "The ground state's band edges weren't searched for again with spin–orbit coupling, so its gap with that may be too wide."]}, "run_times": {"this_property": ["Our DFT code, r²SCAN DFPT permittivity and Born charges with their ground state (30 atoms, 24 k-points, further k-points of its own for the field's response): 56 s on 16 vCPUs (AMD EPYC).", "Our DFT code, RPA@r²SCAN dielectric matrix at one q-point with its ground state (30 atoms, 2 k-points, 3,668 empty bands, 100 eV screening cutoff): 6.9 min on 16 vCPUs (Intel Xeon).", "Our DFT code, DD-RSH-CAM single point (30 atoms, 8 k-points): 2.3 min on 32 vCPUs (Intel Xeon).", "Our DFT code, DD-RSH-CAM's screened stand-in single point with band energies (30 atoms, 8 k-points, bands at 3 k-points): 3.0 min on 32 vCPUs (AMD EPYC).", "Our DFT code, r²SCAN single point (30 atoms, 12 k-points): 20 s on 4 vCPUs (AMD EPYC).", "Our DFT code, r²SCAN single point (30 atoms, 48 k-points): 16 s on 16 vCPUs (AMD EPYC).", "Our DFT code, r²SCAN single point with band energies, 5 runs (30 atoms): from 13 s (12 k-points, bands at 15 k-points) to 25 s (12 k-points, bands at 28 k-points) on 16 vCPUs, summing to 1.8 min.", "Our DFT code, HSE06 single point with band energies (30 atoms, 8 k-points, bands at 3 k-points): 3.0 min on 32 vCPUs (Intel Xeon).", "Our DFT code, r²SCAN DFPT Γ-point phonons, permittivity and Born charges with their ground state (30 atoms, 24 k-points, further k-points of its own for the field's response): 2.6 min on 16 vCPUs (AMD EPYC).", "Our DFT code, r²SCAN DFPT Γ-point phonons with their ground state (30 atoms, 72 k-points): 9.0 min on 16 vCPUs (Intel Xeon).", "pydefect, finite-size charge corrections, 23 runs: 2 to 4 s each on 4 vCPUs, summing to 65 s.", "Its runs, timed or not, include those on the perfect crystal, and the semilocal search for the defect's structures."]}}